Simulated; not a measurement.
{"formula": "Pd2Au6Ga", "space_group": "P-1", "property": "optical response and colour of a metal", "method": {"name": "r²SCAN", "program": "dft", "known_error": "In our tests on 21 metals, its reflectance near 633 nm missed the measured one by 4 percentage points in the median, but by 19 to 28 in copper, TiN and AuAl₂, and in an earlier test by 38 in VN."}, "notes": ["The spectrum is that of independent particles, without local fields or spin–orbit coupling. The free electrons' damping isn't calculated, but taken as 0.1 eV. The transitions between bands are smeared by 0.1 eV, and their lifetimes, which would smooth peaks and dips, are left out.", "A reflectance is a flat surface's at normal incidence, and the colour is that of its mirror reflection in daylight. They and ε are means over polarisations. The film is free-standing and has that mean ε, and the sunlight is AM1.5G. The sphere is far smaller than the wavelength, and a value for a range is a mean over photon energy.", "r²SCAN puts the filled d bands of Au too high, so any transitions from them begin too low, in a true metal by some tenths of an eV.", "The lowest plasmon is taken as the first energy at which ε₁ rises through zero with an ε₂ under 2, or under 5 if that zero is sharp."], "values": {"unscreened_plasma_energy_of_free_electrons_eV": 6.77, "least_unscreened_plasma_energy_over_polarisations_eV": 6.46, "polarisation_of_plasmon_and_onset": "none, as they are those of the mean ε", "lowest_plasmon_eV": null, "interband_onset_eV": null, "reflectance_percent": {"450 nm": 47, "550 nm": 54, "633 nm": 61, "650 nm": 62}, "permittivity_at_633_nm": {"ε1": -7.4, "ε2": 12}, "interband_ε2": {"0.5 eV": 70, "0.75 eV": 27, "1 eV": 13, "1.25 eV": 9.9, "1.5 eV": 11, "2 eV": 11, "3 eV": 9.7, "5 eV": 5.9}, "plasmonic_quality_−ε1/ε2_at_633_nm": 0.64, "colour_CIELAB": {"L*": 79, "a*": 3, "b*": 7, "C*": 8}, "sunlight_absorbed_by_an_opaque_piece_percent": 31, "daylight_through_a_10_nm_film_percent": 37, "width_of_hyperbolic_range_eV": 0.0, "absorption_of_a_small_sphere_in_water_um2_per_um3": {"400 to 700 nm": 24, "700 to 1350 nm": 4.8}, "mean_interband_ε2_from_800_to_2500_nm": 21}, "structure": {"cell": {"a": 5.052, "b": 5.05, "c": 6.139, "alpha": 77.33, "beta": 86.58, "gamma": 80.86}, "sites": [["Pd", "2i", 0.3012, 0.6878, 0.3096], ["Au", "2i", 0.129, 0.5798, 0.7672], ["Au", "2i", 0.2346, 0.124, 0.5621], ["Au", "2i", 0.4207, 0.224, 0.1089], ["Ga", "1a", 0, 0, 0]], "relaxed_in": "r²SCAN", "starting_structure": "a calculated one from the Alexandria database"}, "ground_state": {"method": "r²SCAN", "program": "dft", "energy_above_hull_meV_per_atom": 85, "magnetic_order": "none"}, "notes_on_the_results": {"notes": ["The free electrons' plasma energy is 6.77 eV (7.1 at 49° from b, 6.7 at 42° from b and 6.5 at 46° from a). The mean ε₁ first rises through zero at 5.93 eV, but with an ε₂ of 5.0 that is too damped to count as a plasmon. The mean ε has no plasmon up to 24 eV.", "The mean ε₂ of the transitions between bands is already over 1 at 0.3 eV, the lowest energy that is looked at, so no onset is given.", "At 633 nm, depending on the polarisation, the reflectance runs from 60 to 62%, a contrast of 3 points by the unrounded values.", "The absorption of a small sphere of it in water has no strong, clear peak between 0.5 and 5 eV, but rises to 72 μm² per μm³ by 5 eV. The sphere's plasmon needs ε₁ near −3.5 and a small ε₂.", "From 5.68 eV to 8 eV, the highest that is looked at, ε₁ is negative for one polarisation and positive for another. But to count as hyperbolic it has to be larger in size than ε₂ in both, and no such range is 0.05 eV wide. Within that stretch it comes nearest at 5.97 eV, where ε is −0.26 + 4.9i at 42° from a and 0.25 + 4.8i at 48° from a."]}, "run_times": {"this_property": ["r²SCAN single point with independent-particle optics (9 atoms, 420 k-points, 210-point k-mesh for the optics, 140 bands, k·p interpolation between the k-points): 60 s on 16 vCPUs (AMD EPYC)."]}}